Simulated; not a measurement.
{"material": "amorphous Ge₀.₉Si₀.₁O₁.₇₁N₀.₁₉ on GaN", "family": "amorphous insulators on GaN and silicon carbide", "design": {"channel": "GaN", "host": "Ge", "guest": "Si", "share": 0.1, "nitrogen": 0.1}, "what": "one periodic stack of amorphous Ge₀.₉Si₀.₁O₁.₇₁N₀.₁₉ and GaN(0001), with two interfaces", "formula": "Ga120Ge37H18N128O79Si4", "method": "Quenched from the melt with the learned potential PET-MAD, and partly relaxed in r²SCAN with the channel's inner planes held. The barriers use this stack's line-up, HSE06 edges for the channel, and dielectric-dependent PBE0 edges for the vibrating glass. The channel is two mirrored halves, whose backs are capped with hydrogen and face each other across a gap.", "check_against_measurements": {"summary": "Barriers for holes were compared with 18 photoemission values from three groups, mostly of simple oxides on GaN. A change of insulator within one group's values was 0.63 eV off, against 1.03 eV for predicting no change, but among the metal oxides alone it was hardly better than predicting no change. Barriers for electrons failed the same check (1.6 eV off, no better than no change), and oxynitrides, the interface's own dipole and the other properties are unchecked.", "properties": {"barrier for holes": {"bar": "missed, with an error in a change of 0.63 eV, where 0.5 was allowed and predicting no change gives 1.03", "least_change_taken_as_resolved": "0.65 eV"}}, "failed": {"barrier for electrons": "an error in a change of 1.63 eV, against a bar of 0.50 and 1.60 for predicting no change"}}, "known_limit": "Against 12 measured cases on GaN and SiC, ten of this method's conduction edges were within about 0.8 eV, as often high as low. MgO's was about 3 eV too low, and that of an oxide of Al and Ti 1.5 eV too high. So a change in the barrier for electrons between insulators was no better than predicting none.", "caveats": ["By our own rule, a cell is partly crystallised if its cations' strongest Bragg peak is over half a perfect crystal's. Glassy ones have 0.15 to 0.4 of it, and some lie between.", "The hybrid's gaps of these glasses can miss those of real films by about 2 eV either way. Silica's is 9.9 eV against a measured 8.9 (Afanas'ev and Stesmans, 2000), and MgO's barriers on GaN are 2.3 eV for holes and 0.1 for electrons, against a measured 1.2 and 2.8 (Supardan and colleagues, 2019)."], "quench_ps": 13.8, "partly_crystallised": false, "strongest_bragg_peak_of_the_cations": 0.195, "barriers_ev": {"electrons": 1.316, "holes": 1.657}, "r2scan_gap_at_one_k_point_ev": 0.576, "largest_force_left_ev_angstrom": 0.06, "structure_from_learned_potential": {"lattice_angstrom": [[9.567, 5.524, 0.0], [-9.567, 5.524, 0.0], [0.0, 0.0, 47.988]], "sites_fractional": [["Ga", 0.9988, 0.5088, 0.5855], ["Ga", 0.166, 0.8283, 0.5869], ["Ga", 0.0016, 0.9994, 0.5876], ["Ga", 0.1705, 0.3362, 0.5825], ["Ga", 0.3357, 0.67, 0.5812], ["Ga", 0.3347, 0.1685, 0.5832], ["Ga", 0.5044, 0.5038, 0.5824], ["Ga", 0.6757, 0.8329, 0.5873], ["Ga", 0.5041, 0.0069, 0.5861], ["Ga", 0.668, 0.3441, 0.5853], ["Ga", 0.8461, 0.6767, 0.5862], ["Ga", 0.8366, 0.1729, 0.5833], ["N", 0.1712, 0.6685, 0.5698], ["N", 0.335, 0.999, 0.5723], ["N", 0.1663, 0.1679, 0.5708], ["N", 0.3362, 0.503, 0.5699], ["N", 0.5085, 0.8381, 0.5732], ["N", 0.5005, 0.3348, 0.5704], ["N", 0.6735, 0.6709, 0.571], ["N", 0.8358, 0.003, 0.573], ["N", 0.6697, 0.1752, 0.5718], ["N", 0.8346, 0.5055, 0.5708], ["N", 0.0107, 0.8427, 0.5712], ["N", 0.0034, 0.3398, 0.5719], ["Ga", 0.1664, 0.6672, 0.5301], ["Ga", 0.3328, 0.9986, 0.5313], ["Ga", 0.1659, 0.1656, 0.5305], ["Ga", 0.3337, 0.5001, 0.5296], ["Ga", 0.5025, 0.8349, 0.5313], ["Ga", 0.5004, 0.3332, 0.5301], ["Ga", 0.6686, 0.6681, 0.5308], ["Ga", 0.8341, 0.9996, 0.5315], ["Ga", 0.6665, 0.1681, 0.5309], ["Ga", 0.8335, 0.5012, 0.5307], ["Ga", 0.0019, 0.8348, 0.5311], ["Ga", 0.0005, 0.3348, 0.5306], ["N", 0.0, 0.5, 0.5172], ["N", 0.1667, 0.8333, 0.5172], ["N", 0.0, 0.0, 0.5172], ["N", 0.1667, 0.3333, 0.5172], ["N", 0.3333, 0.6667, 0.5172], ["N", 0.3333, 0.1667, 0.5172], ["N", 0.5, 0.5, 0.5172], ["N", 0.6667, 0.8333, 0.5172], ["N", 0.5, 0.0, 0.5172], ["N", 0.6667, 0.3333, 0.5172], ["N", 0.8333, 0.6667, 0.5172], ["N", 0.8333, 0.1667, 0.5172], ["Ga", 0.0, 0.5, 0.4764], ["Ga", 0.1667, 0.8333, 0.4764], ["Ga", 0.0, 0.0, 0.4764], ["Ga", 0.1667, 0.3333, 0.4764], ["Ga", 0.3333, 0.6667, 0.4764], ["Ga", 0.3333, 0.1667, 0.4764], ["Ga", 0.5, 0.5, 0.4764], ["Ga", 0.6667, 0.8333, 0.4764], ["Ga", 0.5, 0.0, 0.4764], ["Ga", 0.6667, 0.3333, 0.4764], ["Ga", 0.8333, 0.6667, 0.4764], ["Ga", 0.8333, 0.1667, 0.4764], ["N", 0.1667, 0.6667, 0.4631], ["N", 0.3333, 1.0, 0.4631], ["N", 0.1667, 0.1667, 0.4631], ["N", 0.3333, 0.5, 0.4631], ["N", 0.5, 0.8333, 0.4631], ["N", 0.5, 0.3333, 0.4631], ["N", 0.6667, 0.6667, 0.4631], ["N", 0.8333, 1.0, 0.4631], ["N", 0.6667, 0.1667, 0.4631], ["N", 0.8333, 0.5, 0.4631], ["N", 0.0, 0.8333, 0.4631], ["N", 1.0, 0.3333, 0.4631], ["Ga", 0.1667, 0.6667, 0.4223], ["Ga", 0.3333, 1.0, 0.4223], ["Ga", 0.1667, 0.1667, 0.4223], ["Ga", 0.3333, 0.5, 0.4223], ["Ga", 0.5, 0.8333, 0.4223], ["Ga", 0.5, 0.3333, 0.4223], ["Ga", 0.6667, 0.6667, 0.4223], ["Ga", 0.8333, 1.0, 0.4223], ["Ga", 0.6667, 0.1667, 0.4223], ["Ga", 0.8333, 0.5, 0.4223], ["Ga", 0.0, 0.8333, 0.4223], ["Ga", 1.0, 0.3333, 0.4223], ["N", 0.0, 0.5, 0.409], ["N", 0.1667, 0.8333, 0.409], ["N", 0.0, 0.0, 0.409], ["N", 0.1667, 0.3333, 0.409], ["N", 0.3333, 0.6667, 0.409], ["N", 0.3333, 0.1667, 0.409], ["N", 0.5, 0.5, 0.409], ["N", 0.6667, 0.8333, 0.409], ["N", 0.5, 0.0, 0.409], ["N", 0.6667, 0.3333, 0.409], ["N", 0.8333, 0.6667, 0.409], ["N", 0.8333, 0.1667, 0.409], ["Ga", 0.0, 0.5, 0.3682], ["Ga", 0.1667, 0.8333, 0.3682], ["Ga", 0.0, 0.0, 0.3682], ["Ga", 0.1667, 0.3333, 0.3682], ["Ga", 0.3333, 0.6667, 0.3682], ["Ga", 0.3333, 0.1667, 0.3682], ["Ga", 0.5, 0.5, 0.3682], ["Ga", 0.6667, 0.8333, 0.3682], ["Ga", 0.5, 0.0, 0.3682], ["Ga", 0.6667, 0.3333, 0.3682], ["Ga", 0.8333, 0.6667, 0.3682], ["Ga", 0.8333, 0.1667, 0.3682], ["N", 0.1667, 0.6667, 0.3549], ["N", 0.3333, 1.0, 0.3549], ["N", 0.1667, 0.1667, 0.3549], ["N", 0.3333, 0.5, 0.3549], ["N", 0.5, 0.8333, 0.3549], ["N", 0.5, 0.3333, 0.3549], ["N", 0.6667, 0.6667, 0.3549], ["N", 0.8333, 1.0, 0.3549], ["N", 0.6667, 0.1667, 0.3549], ["N", 0.8333, 0.5, 0.3549], ["N", 0.0, 0.8333, 0.3549], ["N", 1.0, 0.3333, 0.3549], ["H", 0.3333, 1.0, 0.3336], ["H", 0.1667, 0.1667, 0.3336], ["H", 0.3333, 0.5, 0.3336], ["H", 0.5, 0.8333, 0.3336], ["H", 0.6667, 0.6667, 0.3336], ["H", 0.6667, 0.1667, 0.3336], ["H", 0.8333, 0.5, 0.3336], ["H", 0.0, 0.8333, 0.3336], ["H", 1.0, 0.3333, 0.3336], ["Ga", 0.9988, 0.4994, 0.0003], ["Ga", 0.1637, 0.832, 0.0012], ["Ga", 0.9974, 0.9999, 0.9998], ["Ga", 0.1633, 0.333, 0.0023], ["Ga", 0.3332, 0.663, 0.9973], ["Ga", 0.3356, 0.1646, 0.9995], ["Ga", 0.5035, 0.5007, 0.0021], ["Ga", 0.6663, 0.8345, 0.0015], ["Ga", 0.4937, 0.9938, 0.0019], ["Ga", 0.6675, 0.3344, 0.0014], ["Ga", 0.8312, 0.6666, 0.0021], ["Ga", 0.8329, 0.1677, 0.9991], ["N", 0.1684, 0.6659, 0.0125], ["N", 0.3295, 0.9994, 0.0149], ["N", 0.1681, 0.1662, 0.0123], ["N", 0.3336, 0.4987, 0.0133], ["N", 0.4959, 0.8277, 0.0135], ["N", 0.4982, 0.3305, 0.0138], ["N", 0.6677, 0.6684, 0.0152], ["N", 0.8332, 0.003, 0.0133], ["N", 0.6641, 0.1632, 0.0129], ["N", 0.8338, 0.5017, 0.0139], ["N", 0.9973, 0.8329, 0.0142], ["N", 0.9968, 0.3324, 0.0146], ["Ga", 0.1677, 0.6666, 0.0535], ["Ga", 0.3327, 0.0002, 0.0547], ["Ga", 0.1672, 0.1661, 0.0537], ["Ga", 0.3336, 0.5008, 0.054], ["Ga", 0.4988, 0.8317, 0.054], ["Ga", 0.4994, 0.3325, 0.0543], ["Ga", 0.6672, 0.6672, 0.055], ["Ga", 0.8336, 0.0009, 0.0539], ["Ga", 0.6668, 0.1659, 0.0538], ["Ga", 0.8339, 0.5005, 0.0544], ["Ga", 0.9999, 0.8335, 0.0544], ["Ga", 0.9989, 0.333, 0.0545], ["N", 0.0, 0.5, 0.0675], ["N", 0.1667, 0.8333, 0.0675], ["N", 0.0, 0.0, 0.0675], ["N", 0.1667, 0.3333, 0.0675], ["N", 0.3333, 0.6667, 0.0675], ["N", 0.3333, 0.1667, 0.0675], ["N", 0.5, 0.5, 0.0675], ["N", 0.6667, 0.8333, 0.0675], ["N", 0.5, 0.0, 0.0675], ["N", 0.6667, 0.3333, 0.0675], ["N", 0.8333, 0.6667, 0.0675], ["N", 0.8333, 0.1667, 0.0675], ["Ga", 0.0, 0.5, 0.1082], ["Ga", 0.1667, 0.8333, 0.1082], ["Ga", 0.0, 0.0, 0.1082], ["Ga", 0.1667, 0.3333, 0.1082], ["Ga", 0.3333, 0.6667, 0.1082], ["Ga", 0.3333, 0.1667, 0.1082], ["Ga", 0.5, 0.5, 0.1082], ["Ga", 0.6667, 0.8333, 0.1082], ["Ga", 0.5, 0.0, 0.1082], ["Ga", 0.6667, 0.3333, 0.1082], ["Ga", 0.8333, 0.6667, 0.1082], ["Ga", 0.8333, 0.1667, 0.1082], ["N", 0.1667, 0.6667, 0.1216], ["N", 0.3333, 1.0, 0.1216], ["N", 0.1667, 0.1667, 0.1216], ["N", 0.3333, 0.5, 0.1216], ["N", 0.5, 0.8333, 0.1216], ["N", 0.5, 0.3333, 0.1216], ["N", 0.6667, 0.6667, 0.1216], ["N", 0.8333, 1.0, 0.1216], ["N", 0.6667, 0.1667, 0.1216], ["N", 0.8333, 0.5, 0.1216], ["N", 0.0, 0.8333, 0.1216], ["N", 1.0, 0.3333, 0.1216], ["Ga", 0.1667, 0.6667, 0.1624], ["Ga", 0.3333, 1.0, 0.1624], ["Ga", 0.1667, 0.1667, 0.1624], ["Ga", 0.3333, 0.5, 0.1624], ["Ga", 0.5, 0.8333, 0.1624], ["Ga", 0.5, 0.3333, 0.1624], ["Ga", 0.6667, 0.6667, 0.1624], ["Ga", 0.8333, 1.0, 0.1624], ["Ga", 0.6667, 0.1667, 0.1624], ["Ga", 0.8333, 0.5, 0.1624], ["Ga", 0.0, 0.8333, 0.1624], ["Ga", 1.0, 0.3333, 0.1624], ["N", 0.0, 0.5, 0.1757], ["N", 0.1667, 0.8333, 0.1757], ["N", 0.0, 0.0, 0.1757], ["N", 0.1667, 0.3333, 0.1757], ["N", 0.3333, 0.6667, 0.1757], ["N", 0.3333, 0.1667, 0.1757], ["N", 0.5, 0.5, 0.1757], ["N", 0.6667, 0.8333, 0.1757], ["N", 0.5, 0.0, 0.1757], ["N", 0.6667, 0.3333, 0.1757], ["N", 0.8333, 0.6667, 0.1757], ["N", 0.8333, 0.1667, 0.1757], ["Ga", 0.0, 0.5, 0.2165], ["Ga", 0.1667, 0.8333, 0.2165], ["Ga", 0.0, 0.0, 0.2165], ["Ga", 0.1667, 0.3333, 0.2165], ["Ga", 0.3333, 0.6667, 0.2165], ["Ga", 0.3333, 0.1667, 0.2165], ["Ga", 0.5, 0.5, 0.2165], ["Ga", 0.6667, 0.8333, 0.2165], ["Ga", 0.5, 0.0, 0.2165], ["Ga", 0.6667, 0.3333, 0.2165], ["Ga", 0.8333, 0.6667, 0.2165], ["Ga", 0.8333, 0.1667, 0.2165], ["N", 0.1667, 0.6667, 0.2298], ["N", 0.3333, 1.0, 0.2298], ["N", 0.1667, 0.1667, 0.2298], ["N", 0.3333, 0.5, 0.2298], ["N", 0.5, 0.8333, 0.2298], ["N", 0.5, 0.3333, 0.2298], ["N", 0.6667, 0.6667, 0.2298], ["N", 0.8333, 1.0, 0.2298], ["N", 0.6667, 0.1667, 0.2298], ["N", 0.8333, 0.5, 0.2298], ["N", 0.0, 0.8333, 0.2298], ["N", 1.0, 0.3333, 0.2298], ["H", 0.3333, 1.0, 0.2511], ["H", 0.1667, 0.1667, 0.2511], ["H", 0.3333, 0.5, 0.2511], ["H", 0.5, 0.8333, 0.2511], ["H", 0.6667, 0.6667, 0.2511], ["H", 0.6667, 0.1667, 0.2511], ["H", 0.8333, 0.5, 0.2511], ["H", 0.0, 0.8333, 0.2511], ["H", 1.0, 0.3333, 0.2511], ["Ge", 0.4322, 0.1972, 0.6837], ["O", 0.0882, 0.2327, 0.8669], ["Ge", 0.6067, 0.4749, 0.6419], ["O", 0.6623, 0.8193, 0.9638], ["N", 0.717, 0.2875, 0.7274], ["O", 0.8553, 0.7916, 0.6161], ["O", 0.8201, 0.3297, 0.6745], ["O", 0.0032, 0.4447, 0.8614], ["O", 0.0172, 0.1231, 0.7112], ["Ge", 0.0003, 0.8464, 0.9487], ["O", 0.2427, 0.8416, 0.6272], ["O", 0.9639, 0.5778, 0.7508], ["O", 0.3349, 0.6322, 0.9587], ["Ge", 0.3297, 0.2468, 0.9287], ["O", 0.0334, 0.2744, 0.6655], ["O", 0.1401, 0.3398, 0.9636], ["Ge", 0.506, 0.0071, 0.9035], ["Ge", 0.349, 0.5155, 0.6346], ["Ge", 0.6584, 0.6734, 0.9504], ["O", 0.8002, 0.6708, 0.8684], ["O", 0.3993, 0.0291, 0.7768], ["Ge", 0.5642, 0.2428, 0.9411], ["O", 0.6434, 0.3506, 0.8719], ["O", 0.5186, 0.796, 0.7624], ["O", 0.4403, 0.9576, 0.9655], ["O", 0.4289, 0.8481, 0.668], ["Si", 0.1141, 0.2516, 0.6906], ["O", 0.6273, 0.1461, 0.9241], ["O", 0.4913, 0.2911, 0.9137], ["Ge", 0.0881, 0.8704, 0.8294], ["O", 0.5624, 0.7471, 0.8615], ["O", 0.988, 0.9142, 0.8091], ["O", 0.6934, 0.4132, 0.6213], ["O", 0.5543, 0.328, 0.7707], ["Ge", 0.3238, 0.6834, 0.6825], ["O", 0.7157, 0.6254, 0.6616], ["O", 0.8257, 0.1727, 0.6233], ["Ge", 0.0057, 0.1404, 0.7478], ["O", 0.4218, 0.6148, 0.8129], ["O", 0.8506, 0.1839, 0.9604], ["Ge", 0.2517, 0.4215, 0.7444], ["O", 0.9257, 0.7675, 0.7225], ["O", 0.1875, 0.3891, 0.7101], ["O", 0.4329, 0.5207, 0.7446], ["Ge", 0.1712, 0.1384, 0.8746], ["Si", 0.8584, 0.6395, 0.7445], ["O", 0.017, 0.4539, 0.6267], ["O", 0.5291, 0.2224, 0.8224], ["O", 0.3519, 0.4138, 0.9256], ["N", 0.6484, 0.7608, 0.7097], ["Si", 0.331, 0.8975, 0.7978], ["Ge", 0.7657, 0.1922, 0.7509], ["Ge", 0.8304, 0.8545, 0.7137], ["Ge", 0.6947, 0.5052, 0.8532], ["Ge", 0.9802, 0.3386, 0.9467], ["O", 0.6879, 0.3524, 0.9637], ["Ge", 0.1205, 0.403, 0.8775], ["O", 0.8339, 0.6973, 0.9618], ["O", 0.5027, 0.3576, 0.6672], ["O", 0.5461, 0.5128, 0.9649], ["Ge", 0.7098, 0.1747, 0.6962], ["O", 0.6892, 0.1644, 0.7843], ["N", 0.5043, 0.5302, 0.6211], ["Ge", 0.8489, 0.8512, 0.7836], ["O", 0.0187, 0.6624, 0.6119], ["O", 0.9953, 0.4872, 0.9623], ["O", 0.3375, 0.9573, 0.9165], ["Ge", 0.4975, 0.2026, 0.8573], ["O", 0.2104, 0.3454, 0.6226], ["N", 0.5318, 0.035, 0.6254], ["O", 0.6352, 0.6719, 0.9144], ["O", 0.152, 0.6369, 0.6712], ["Ge", 0.9176, 0.3111, 0.6488], ["Ge", 0.1362, 0.6496, 0.6351], ["Ge", 0.5431, 0.1863, 0.788], ["O", 0.7326, 0.0707, 0.7239], ["O", 0.3545, 0.6929, 0.7177], ["Ge", 0.7924, 0.797, 0.649], ["O", 0.7084, 0.8316, 0.8053], ["Si", 0.3156, 0.9651, 0.9498], ["O", 0.8304, 0.6891, 0.7752], ["O", 0.1771, 0.1248, 0.9111], ["O", 0.3346, 0.1761, 0.6215], ["Ge", 0.5321, 0.7806, 0.7975], ["O", 0.5313, 0.4861, 0.8463], ["N", 0.099, 0.4161, 0.9156], ["O", 0.8869, 0.901, 0.6771], ["O", 0.335, 0.1969, 0.8613], ["O", 0.1805, 0.2528, 0.7594], ["N", 0.8904, 0.9564, 0.7528], ["O", 0.2022, 0.5298, 0.7615], ["O", 0.941, 0.2497, 0.7594], ["Ge", 0.5996, 0.3506, 0.735], ["O", 0.053, 0.7127, 0.8446], ["Ge", 0.6721, 0.018, 0.64], ["O", 0.3015, 0.0368, 0.6684], ["Ge", 0.9748, 0.535, 0.834], ["O", 0.7385, 0.059, 0.6729], ["O", 0.4514, 0.872, 0.8116], ["Ge", 0.5072, 0.6981, 0.7322], ["O", 0.0633, 0.9524, 0.8632], ["O", 0.2652, 0.951, 0.8233], ["O", 0.1969, 0.7649, 0.784], ["O", 0.5459, 0.8763, 0.9093], ["O", 0.8022, 0.4941, 0.8279], ["Ge", 0.9083, 0.8283, 0.8841], ["Ge", 0.2525, 0.4802, 0.9396], ["O", 0.7056, 0.5303, 0.7321], ["Ge", 0.1951, 0.1802, 0.6368], ["O", 0.5421, 0.123, 0.6825], ["Ge", 0.4469, 0.5842, 0.8471], ["O", 0.0316, 0.4971, 0.8039], ["O", 0.9862, 0.8071, 0.9133], ["O", 0.5002, 0.0545, 0.8693], ["O", 0.6821, 0.8663, 0.6296], ["O", 0.2898, 0.6292, 0.6204], ["O", 0.2973, 0.5151, 0.8687], ["O", 0.9958, 0.9906, 0.9615], ["N", 0.3662, 0.1505, 0.958], ["O", 0.0338, 0.0563, 0.6248], ["Ge", 0.0955, 0.5902, 0.7725], ["O", 0.2216, 0.2167, 0.6731], ["Ge", 0.3856, 0.9605, 0.6496], ["Ge", 0.6375, 0.8058, 0.8938], ["O", 0.3592, 0.5544, 0.6696], ["O", 0.8199, 0.9204, 0.8896], ["O", 0.4353, 0.2537, 0.7182], ["N", 0.1551, 0.8508, 0.9619]]}, "structure_after_r2scan": {"lattice_angstrom": [[9.567, 5.524, 0.0], [-9.567, 5.524, 0.0], [0.0, 0.0, 47.988]], "sites_fractional": [["Ga", 0.9972, 0.5063, 0.585], ["Ga", 0.1651, 0.8258, 0.5869], ["Ga", 0.001, 0.9978, 0.5871], ["Ga", 0.1692, 0.3342, 0.5824], ["Ga", 0.3347, 0.6679, 0.5812], ["Ga", 0.3334, 0.1669, 0.5831], ["Ga", 0.5034, 0.5014, 0.5826], ["Ga", 0.6746, 0.8307, 0.5868], ["Ga", 0.5021, 0.0044, 0.5857], ["Ga", 0.6667, 0.3417, 0.5849], ["Ga", 0.8455, 0.6738, 0.5866], ["Ga", 0.8356, 0.171, 0.5834], ["N", 0.1707, 0.6668, 0.5696], ["N", 0.3335, 0.9976, 0.5722], ["N", 0.1654, 0.1667, 0.5706], ["N", 0.3352, 0.5009, 0.57], ["N", 0.5072, 0.8359, 0.5729], ["N", 0.4993, 0.333, 0.5702], ["N", 0.6723, 0.6684, 0.5711], ["N", 0.8352, 0.0015, 0.5728], ["N", 0.6689, 0.1731, 0.5718], ["N", 0.8333, 0.5032, 0.5705], ["N", 0.0097, 0.8403, 0.5712], ["N", 0.0023, 0.3378, 0.5719], ["Ga", 0.1664, 0.6672, 0.53], ["Ga", 0.3325, 0.9985, 0.5313], ["Ga", 0.1659, 0.1657, 0.5305], ["Ga", 0.3337, 0.4999, 0.5297], ["Ga", 0.5022, 0.8345, 0.5312], ["Ga", 0.5002, 0.3331, 0.5302], ["Ga", 0.6685, 0.6677, 0.5309], ["Ga", 0.834, 0.9994, 0.5314], ["Ga", 0.6665, 0.168, 0.531], ["Ga", 0.8333, 0.5011, 0.5306], ["Ga", 0.0017, 0.8345, 0.5312], ["Ga", 0.0003, 0.3346, 0.5307], ["N", 0.0, 0.5, 0.5172], ["N", 0.1667, 0.8333, 0.5172], ["N", 0.0, 0.0, 0.5172], ["N", 0.1667, 0.3333, 0.5172], ["N", 0.3333, 0.6667, 0.5172], ["N", 0.3333, 0.1667, 0.5172], ["N", 0.5, 0.5, 0.5172], ["N", 0.6667, 0.8333, 0.5172], ["N", 0.5, 0.0, 0.5172], ["N", 0.6667, 0.3333, 0.5172], ["N", 0.8333, 0.6667, 0.5172], ["N", 0.8333, 0.1667, 0.5172], ["Ga", 0.0, 0.5, 0.4764], ["Ga", 0.1667, 0.8333, 0.4764], ["Ga", 0.0, 0.0, 0.4764], ["Ga", 0.1667, 0.3333, 0.4764], ["Ga", 0.3333, 0.6667, 0.4764], ["Ga", 0.3333, 0.1667, 0.4764], ["Ga", 0.5, 0.5, 0.4764], ["Ga", 0.6667, 0.8333, 0.4764], ["Ga", 0.5, 0.0, 0.4764], ["Ga", 0.6667, 0.3333, 0.4764], ["Ga", 0.8333, 0.6667, 0.4764], ["Ga", 0.8333, 0.1667, 0.4764], ["N", 0.1667, 0.6667, 0.4631], ["N", 0.3333, 1.0, 0.4631], ["N", 0.1667, 0.1667, 0.4631], ["N", 0.3333, 0.5, 0.4631], ["N", 0.5, 0.8333, 0.4631], ["N", 0.5, 0.3333, 0.4631], ["N", 0.6667, 0.6667, 0.4631], ["N", 0.8333, 1.0, 0.4631], ["N", 0.6667, 0.1667, 0.4631], ["N", 0.8333, 0.5, 0.4631], ["N", 0.0, 0.8333, 0.4631], ["N", 1.0, 0.3333, 0.4631], ["Ga", 0.1667, 0.6667, 0.4223], ["Ga", 0.3333, 1.0, 0.4223], ["Ga", 0.1667, 0.1667, 0.4223], ["Ga", 0.3333, 0.5, 0.4223], ["Ga", 0.5, 0.8333, 0.4223], ["Ga", 0.5, 0.3333, 0.4223], ["Ga", 0.6667, 0.6667, 0.4223], ["Ga", 0.8333, 1.0, 0.4223], ["Ga", 0.6667, 0.1667, 0.4223], ["Ga", 0.8333, 0.5, 0.4223], ["Ga", 0.0, 0.8333, 0.4223], ["Ga", 1.0, 0.3333, 0.4223], ["N", 0.0, 0.5, 0.409], ["N", 0.1667, 0.8333, 0.409], ["N", 0.0, 0.0, 0.409], ["N", 0.1667, 0.3333, 0.409], ["N", 0.3333, 0.6667, 0.409], ["N", 0.3333, 0.1667, 0.409], ["N", 0.5, 0.5, 0.409], ["N", 0.6667, 0.8333, 0.409], ["N", 0.5, 0.0, 0.409], ["N", 0.6667, 0.3333, 0.409], ["N", 0.8333, 0.6667, 0.409], ["N", 0.8333, 0.1667, 0.409], ["Ga", 0.0, 0.5, 0.3682], ["Ga", 0.1667, 0.8333, 0.3682], ["Ga", 0.0, 0.0, 0.3682], ["Ga", 0.1667, 0.3333, 0.3682], ["Ga", 0.3333, 0.6667, 0.3682], ["Ga", 0.3333, 0.1667, 0.3682], ["Ga", 0.5, 0.5, 0.3682], ["Ga", 0.6667, 0.8333, 0.3682], ["Ga", 0.5, 0.0, 0.3682], ["Ga", 0.6667, 0.3333, 0.3682], ["Ga", 0.8333, 0.6667, 0.3682], ["Ga", 0.8333, 0.1667, 0.3682], ["N", 0.1667, 0.6667, 0.3549], ["N", 0.3333, 1.0, 0.3549], ["N", 0.1667, 0.1667, 0.3549], ["N", 0.3333, 0.5, 0.3549], ["N", 0.5, 0.8333, 0.3549], ["N", 0.5, 0.3333, 0.3549], ["N", 0.6667, 0.6667, 0.3549], ["N", 0.8333, 1.0, 0.3549], ["N", 0.6667, 0.1667, 0.3549], ["N", 0.8333, 0.5, 0.3549], ["N", 0.0, 0.8333, 0.3549], ["N", 1.0, 0.3333, 0.3549], ["H", 0.3333, 1.0, 0.3336], ["H", 0.1667, 0.1667, 0.3336], ["H", 0.3333, 0.5, 0.3336], ["H", 0.5, 0.8333, 0.3336], ["H", 0.6667, 0.6667, 0.3336], ["H", 0.6667, 0.1667, 0.3336], ["H", 0.8333, 0.5, 0.3336], ["H", 0.0, 0.8333, 0.3336], ["H", 1.0, 0.3333, 0.3336], ["Ga", 0.9976, 0.4986, 0.0001], ["Ga", 0.1618, 0.8311, 0.0008], ["Ga", 0.9959, 0.9992, 0.9995], ["Ga", 0.162, 0.3323, 0.0022], ["Ga", 0.3317, 0.6619, 0.997], ["Ga", 0.3343, 0.164, 0.9993], ["Ga", 0.5016, 0.4993, 0.0019], ["Ga", 0.6649, 0.8339, 0.0011], ["Ga", 0.4917, 0.9927, 0.0014], ["Ga", 0.6665, 0.3335, 0.001], ["Ga", 0.8295, 0.6656, 0.0019], ["Ga", 0.8311, 0.1665, 0.9988], ["N", 0.1674, 0.6653, 0.0123], ["N", 0.3279, 0.9986, 0.0147], ["N", 0.1668, 0.1654, 0.0122], ["N", 0.3323, 0.4982, 0.0131], ["N", 0.4945, 0.8272, 0.0131], ["N", 0.4976, 0.3299, 0.0137], ["N", 0.6661, 0.6674, 0.0149], ["N", 0.8319, 0.002, 0.0131], ["N", 0.6624, 0.1623, 0.0126], ["N", 0.8325, 0.5008, 0.0136], ["N", 0.9957, 0.8321, 0.014], ["N", 0.9953, 0.3313, 0.0144], ["Ga", 0.1676, 0.6665, 0.0534], ["Ga", 0.3325, 0.0002, 0.0546], ["Ga", 0.1671, 0.1661, 0.0537], ["Ga", 0.3334, 0.5007, 0.054], ["Ga", 0.4986, 0.8317, 0.0539], ["Ga", 0.4993, 0.3324, 0.0543], ["Ga", 0.667, 0.6672, 0.0549], ["Ga", 0.8334, 0.0008, 0.0538], ["Ga", 0.6665, 0.1658, 0.0537], ["Ga", 0.8337, 0.5004, 0.0544], ["Ga", 0.9997, 0.8335, 0.0544], ["Ga", 0.9987, 0.3328, 0.0545], ["N", 0.0, 0.5, 0.0675], ["N", 0.1667, 0.8333, 0.0675], ["N", 0.0, 0.0, 0.0675], ["N", 0.1667, 0.3333, 0.0675], ["N", 0.3333, 0.6667, 0.0675], ["N", 0.3333, 0.1667, 0.0675], ["N", 0.5, 0.5, 0.0675], ["N", 0.6667, 0.8333, 0.0675], ["N", 0.5, 0.0, 0.0675], ["N", 0.6667, 0.3333, 0.0675], ["N", 0.8333, 0.6667, 0.0675], ["N", 0.8333, 0.1667, 0.0675], ["Ga", 0.0, 0.5, 0.1082], ["Ga", 0.1667, 0.8333, 0.1082], ["Ga", 0.0, 0.0, 0.1082], ["Ga", 0.1667, 0.3333, 0.1082], ["Ga", 0.3333, 0.6667, 0.1082], ["Ga", 0.3333, 0.1667, 0.1082], ["Ga", 0.5, 0.5, 0.1082], ["Ga", 0.6667, 0.8333, 0.1082], ["Ga", 0.5, 0.0, 0.1082], ["Ga", 0.6667, 0.3333, 0.1082], ["Ga", 0.8333, 0.6667, 0.1082], ["Ga", 0.8333, 0.1667, 0.1082], ["N", 0.1667, 0.6667, 0.1216], ["N", 0.3333, 1.0, 0.1216], ["N", 0.1667, 0.1667, 0.1216], ["N", 0.3333, 0.5, 0.1216], ["N", 0.5, 0.8333, 0.1216], ["N", 0.5, 0.3333, 0.1216], ["N", 0.6667, 0.6667, 0.1216], ["N", 0.8333, 1.0, 0.1216], ["N", 0.6667, 0.1667, 0.1216], ["N", 0.8333, 0.5, 0.1216], ["N", 0.0, 0.8333, 0.1216], ["N", 1.0, 0.3333, 0.1216], ["Ga", 0.1667, 0.6667, 0.1624], ["Ga", 0.3333, 1.0, 0.1624], ["Ga", 0.1667, 0.1667, 0.1624], ["Ga", 0.3333, 0.5, 0.1624], ["Ga", 0.5, 0.8333, 0.1624], ["Ga", 0.5, 0.3333, 0.1624], ["Ga", 0.6667, 0.6667, 0.1624], ["Ga", 0.8333, 1.0, 0.1624], ["Ga", 0.6667, 0.1667, 0.1624], ["Ga", 0.8333, 0.5, 0.1624], ["Ga", 0.0, 0.8333, 0.1624], ["Ga", 1.0, 0.3333, 0.1624], ["N", 0.0, 0.5, 0.1757], ["N", 0.1667, 0.8333, 0.1757], ["N", 0.0, 0.0, 0.1757], ["N", 0.1667, 0.3333, 0.1757], ["N", 0.3333, 0.6667, 0.1757], ["N", 0.3333, 0.1667, 0.1757], ["N", 0.5, 0.5, 0.1757], ["N", 0.6667, 0.8333, 0.1757], ["N", 0.5, 0.0, 0.1757], ["N", 0.6667, 0.3333, 0.1757], ["N", 0.8333, 0.6667, 0.1757], ["N", 0.8333, 0.1667, 0.1757], ["Ga", 0.0, 0.5, 0.2165], ["Ga", 0.1667, 0.8333, 0.2165], ["Ga", 0.0, 0.0, 0.2165], ["Ga", 0.1667, 0.3333, 0.2165], ["Ga", 0.3333, 0.6667, 0.2165], ["Ga", 0.3333, 0.1667, 0.2165], ["Ga", 0.5, 0.5, 0.2165], ["Ga", 0.6667, 0.8333, 0.2165], ["Ga", 0.5, 0.0, 0.2165], ["Ga", 0.6667, 0.3333, 0.2165], ["Ga", 0.8333, 0.6667, 0.2165], ["Ga", 0.8333, 0.1667, 0.2165], ["N", 0.1667, 0.6667, 0.2298], ["N", 0.3333, 1.0, 0.2298], ["N", 0.1667, 0.1667, 0.2298], ["N", 0.3333, 0.5, 0.2298], ["N", 0.5, 0.8333, 0.2298], ["N", 0.5, 0.3333, 0.2298], ["N", 0.6667, 0.6667, 0.2298], ["N", 0.8333, 1.0, 0.2298], ["N", 0.6667, 0.1667, 0.2298], ["N", 0.8333, 0.5, 0.2298], ["N", 0.0, 0.8333, 0.2298], ["N", 1.0, 0.3333, 0.2298], ["H", 0.3333, 1.0, 0.2511], ["H", 0.1667, 0.1667, 0.2511], ["H", 0.3333, 0.5, 0.2511], ["H", 0.5, 0.8333, 0.2511], ["H", 0.6667, 0.6667, 0.2511], ["H", 0.6667, 0.1667, 0.2511], ["H", 0.8333, 0.5, 0.2511], ["H", 0.0, 0.8333, 0.2511], ["H", 1.0, 0.3333, 0.2511], ["Ge", 0.4209, 0.186, 0.6835], ["O", 0.0781, 0.2238, 0.8668], ["Ge", 0.6015, 0.4673, 0.6423], ["O", 0.658, 0.8168, 0.9633], ["N", 0.6978, 0.2669, 0.727], ["O", 0.8538, 0.7866, 0.6164], ["O", 0.808, 0.315, 0.6746], ["O", 0.9892, 0.43, 0.8615], ["O", 0.0151, 0.1162, 0.7118], ["Ge", 0.9944, 0.8432, 0.9485], ["O", 0.2396, 0.8353, 0.6267], ["O", 0.9442, 0.5633, 0.7517], ["O", 0.3304, 0.6298, 0.9582], ["Ge", 0.3243, 0.2446, 0.9283], ["O", 0.0276, 0.2651, 0.6659], ["O", 0.1379, 0.337, 0.9634], ["Ge", 0.4978, 0.0035, 0.9032], ["Ge", 0.3437, 0.5099, 0.6348], ["Ge", 0.653, 0.6699, 0.9502], ["O", 0.7928, 0.6665, 0.8676], ["O", 0.3816, 0.0167, 0.7762], ["Ge", 0.559, 0.2407, 0.9406], ["O", 0.6333, 0.3446, 0.871], ["O", 0.5086, 0.7907, 0.762], ["O", 0.4357, 0.9573, 0.965], ["O", 0.4216, 0.8363, 0.6669], ["Si", 0.1097, 0.2454, 0.6913], ["O", 0.6213, 0.1446, 0.9231], ["O", 0.4863, 0.2898, 0.9133], ["Ge", 0.0743, 0.8562, 0.8295], ["O", 0.5501, 0.7383, 0.8615], ["O", 0.9704, 0.8943, 0.8093], ["O", 0.6888, 0.4101, 0.6207], ["O", 0.5423, 0.3144, 0.7704], ["Ge", 0.3154, 0.6756, 0.6828], ["O", 0.7135, 0.6185, 0.6613], ["O", 0.8223, 0.1671, 0.6233], ["Ge", 0.9966, 0.1311, 0.7482], ["O", 0.4098, 0.6073, 0.8124], ["O", 0.8457, 0.1804, 0.96], ["Ge", 0.2401, 0.4146, 0.7453], ["O", 0.9114, 0.7532, 0.7223], ["O", 0.1799, 0.3833, 0.7106], ["O", 0.4213, 0.5131, 0.7453], ["Ge", 0.163, 0.1306, 0.8743], ["Si", 0.8398, 0.6252, 0.7442], ["O", 0.0107, 0.4473, 0.6274], ["O", 0.5214, 0.2112, 0.8219], ["O", 0.3444, 0.4106, 0.924], ["N", 0.6367, 0.7481, 0.7092], ["Si", 0.3138, 0.8868, 0.7976], ["Ge", 0.751, 0.1755, 0.7505], ["Ge", 0.8174, 0.8418, 0.7136], ["Ge", 0.6849, 0.5, 0.8527], ["Ge", 0.9766, 0.3352, 0.9468], ["O", 0.6837, 0.3504, 0.9631], ["Ge", 0.1102, 0.3935, 0.8775], ["O", 0.8283, 0.6932, 0.9614], ["O", 0.5036, 0.3492, 0.668], ["O", 0.5375, 0.5094, 0.9644], ["Ge", 0.6967, 0.1585, 0.6959], ["O", 0.6709, 0.143, 0.7836], ["N", 0.499, 0.5232, 0.6215], ["Ge", 0.8339, 0.8401, 0.7833], ["O", 0.0149, 0.6559, 0.6114], ["O", 0.992, 0.4843, 0.9622], ["O", 0.3306, 0.9565, 0.9163], ["Ge", 0.4877, 0.1955, 0.8566], ["O", 0.2048, 0.3406, 0.6225], ["N", 0.5266, 0.0269, 0.6248], ["O", 0.6301, 0.6687, 0.9142], ["O", 0.1446, 0.6313, 0.6713], ["Ge", 0.9127, 0.3042, 0.6495], ["Ge", 0.1308, 0.6435, 0.6352], ["Ge", 0.529, 0.1711, 0.7874], ["O", 0.7226, 0.0562, 0.7234], ["O", 0.3461, 0.6872, 0.7178], ["Ge", 0.7871, 0.7897, 0.6489], ["O", 0.6951, 0.8253, 0.8049], ["Si", 0.3099, 0.9641, 0.9496], ["O", 0.8042, 0.6749, 0.7741], ["O", 0.1734, 0.1196, 0.9107], ["O", 0.3332, 0.178, 0.6212], ["Ge", 0.5193, 0.7741, 0.7971], ["O", 0.5224, 0.4807, 0.8449], ["N", 0.0926, 0.4118, 0.9155], ["O", 0.8786, 0.893, 0.6774], ["O", 0.3246, 0.1901, 0.8598], ["O", 0.1697, 0.2467, 0.7605], ["N", 0.8829, 0.9469, 0.7526], ["O", 0.1886, 0.5248, 0.761], ["O", 0.9276, 0.2384, 0.7588], ["Ge", 0.5854, 0.3353, 0.7347], ["O", 0.0458, 0.7017, 0.8451], ["Ge", 0.6674, 0.0111, 0.6394], ["O", 0.2915, 0.0289, 0.667], ["Ge", 0.9631, 0.5239, 0.8346], ["O", 0.7279, 0.0455, 0.6726], ["O", 0.4346, 0.8613, 0.811], ["Ge", 0.498, 0.6897, 0.7322], ["O", 0.052, 0.9452, 0.8629], ["O", 0.2511, 0.9425, 0.8232], ["O", 0.1767, 0.7548, 0.7843], ["O", 0.5347, 0.8707, 0.9087], ["O", 0.7929, 0.4892, 0.8275], ["Ge", 0.897, 0.8234, 0.8839], ["Ge", 0.2476, 0.4774, 0.9393], ["O", 0.6912, 0.514, 0.7307], ["Ge", 0.1915, 0.1764, 0.637], ["O", 0.5291, 0.1085, 0.6815], ["Ge", 0.4355, 0.5764, 0.8466], ["O", 0.0191, 0.4853, 0.8044], ["O", 0.9773, 0.8051, 0.913], ["O", 0.4914, 0.0481, 0.8689], ["O", 0.6785, 0.8606, 0.6285], ["O", 0.2836, 0.6217, 0.6199], ["O", 0.2856, 0.5067, 0.868], ["O", 0.9904, 0.9878, 0.9612], ["N", 0.3613, 0.149, 0.9576], ["O", 0.032, 0.0521, 0.6244], ["Ge", 0.0786, 0.5789, 0.7729], ["O", 0.2192, 0.214, 0.6732], ["Ge", 0.3823, 0.9544, 0.6497], ["Ge", 0.6265, 0.7998, 0.8935], ["O", 0.349, 0.5454, 0.6698], ["O", 0.8079, 0.9153, 0.8884], ["O", 0.4206, 0.2393, 0.718], ["N", 0.1496, 0.8474, 0.9614]]}, "definitions": "The barrier for holes is the channel's valence edge less the insulator's, and that for electrons is the insulator's conduction edge less the channel's. By our own rule, the glass's valence edge passes over one filled level for every 20 anions, which in oxides usually puts it 0.2 to 0.7 eV under the highest, and with nitrogen can put it further. Its conduction edge passes over up to as many empty levels that are spread over fewer than ten atoms.", "run_times": ["r²SCAN and HSE06 on the channel's crystal (4 atoms): 11 s on 16 vCPUs (Intel Xeon).", "melt, quench and vibrations of the glass with PET-MAD, 6 runs (116 atoms): 1,090 to 1,237 s each on 4 vCPUs (Intel Xeon).", "r²SCAN relaxation of the glass in the DFT code, 5 runs (116 atoms): 150 to 1,879 s each on 16 vCPUs (AMD EPYC, Intel Xeon).", "levels of the glass in the DFT code, once with HSE06 and twice with dielectric-dependent PBE0, 5 runs (116 atoms): 372 to 1,579 s each on 16 vCPUs (AMD EPYC, Intel Xeon).", "r²SCAN relaxation of the glass in the DFT code, with no result: 392 s on 16 vCPUs (AMD EPYC).", "melt and quench of the insulator on the channel with PET-MAD, 10 runs (296 atoms): 644 to 1,488 s each on 16 vCPUs (AMD EPYC, Intel Xeon).", "r²SCAN relaxation of the stack in the DFT code, 10 runs (386 atoms): 300 to 1,223 s each on 16 vCPUs (AMD EPYC)."]}